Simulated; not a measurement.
{"formula": "Y4InN3", "space_group": "P6_3/mmc", "property": "relaxed structure and formation energy", "method": {"name": "r²SCAN", "program": "dft", "known_error": "On compounds other than oxides and halides in our tests, it missed measured formation enthalpies by 0.06 eV per atom and volumes by 1.6% on average. Its competing phases and elements may have used one too. Put on one zero, their energies agreed within 0.13 meV per atom in nine of ten, but about one magnetic run in fifty ended in another state."}, "notes": ["A learned potential took the relaxation's first steps, and DFT finished it. No distortion of lower symmetry was looked for, except any that an order of spins or orbitals brings, so the crystal may be unstable against one.", "The hull is built from a list of measured and predicted phases of these elements, in the same method. Most of those were relaxed by a learned potential and then loosely by DFT, which in a few left the potential's cell as it was.", "In our tests the cohesive energies of 22 transition metals missed by 0.4 eV per atom on average, and a compound carries its elements' errors in proportion.", "The states at the Fermi level are averaged over about 0.1 eV.", "A label such as Y1 counts that element's sites, in the structure's order.", "The formation energy is relative to hcp Y (ferromagnetic in r²SCAN, unlike the real metal; the moments lower it by about 40 meV per atom), tetragonal In and N₂ molecules.", "Our list of phases has no other structure of this formula, so none was compared."], "values": {"formation_energy_eV_per_atom": -1.597, "energy_above_hull_meV_per_atom": 31, "cohesive_energy_eV_per_atom": 5.75, "band_gap_eV": 0.0, "states_at_fermi_level_per_eV_per_atom": 0.23, "unenhanced_sommerfeld_coefficient_mJ_per_K2_per_mol_of_atoms": 0.54, "density_g_per_cm3": 5.95, "volume_Å3_per_atom": 17.87, "magnetic_order": "none", "dimensions_of_bonding": 3, "is_polar": false, "nearest_neighbours_Å": {"Y–N": 2.37, "Y–In": 3.32}, "neighbours": {"Y1": "3 N at 2.37 Å, 3 In at 3.32 Å and 9 Y (3 at 3.41 and 6 at 3.49 Å)", "Y2": "6 N (3 at 2.44 and 3 at 2.52 Å) and 12 Y (3 at 3.40, 3 at 3.41 and 6 at 3.49 Å) [YN₆ octahedron]", "In": "6 Y at 3.32 Å and 6 In at 3.49 Å [anticuboctahedron]", "N1": "6 Y at 2.44 Å", "N2": "6 Y (3 at 2.37 and 3 at 2.52 Å)"}, "lowest_mixture_of_other_formulas": [{"formula": "YN", "space_group": "Fm-3m", "share_of_atoms": 0.679, "formation_energy_eV_per_atom": -1.959, "structure_is_from": "the Materials Project"}, {"formula": "Y3InN", "space_group": "Pm-3m", "share_of_atoms": 0.179, "formation_energy_eV_per_atom": -1.178, "structure_is_by_analogy": true}, {"formula": "Y3In5", "space_group": "Pnma", "share_of_atoms": 0.143, "formation_energy_eV_per_atom": -0.621, "structure_is_from": "the Materials Project"}], "energy_above_that_mixture_meV_per_atom": 31}, "structure": {"cell": {"a": 3.494, "c": 27.04}, "sites": [["Y", "4e", 0, 0, 0.1524], ["Y", "4f", "1/3", "2/3", 0.0506], ["In", "2c", "1/3", "2/3", 0.25], ["N", "2a", 0, 0, 0], ["N", "4f", "1/3", "2/3", 0.6066]], "relaxed_in": "r²SCAN", "before_relaxation": {"source": "a calculated one from the Open Quantum Materials Database", "space_group": "P6_3/mmc", "cell": {"a": 3.493, "c": 27.093}, "sites": [["Y", "4e", 0, 0, 0.1525], ["Y", "4f", "1/3", "2/3", 0.0507], ["In", "2c", "1/3", "2/3", 0.25], ["N", "2a", 0, 0, 0], ["N", "4f", "1/3", "2/3", 0.6069]]}}, "notes_on_the_results": {"notes": ["The relaxed crystal is itself among the listed phases, one from OQMD.", "No lower state came from starting with parallel spins."]}, "run_times": {"relaxation_and_ground_state": ["The learned potential PET-MAD, first guess at the structure, which DFT may not use (16 atoms): 10 s on 4 vCPUs (Intel Xeon).", "r²SCAN single point, 5 runs (16 atoms): from 12 s (49 k-points, spin-polarised) to 26 s (200 k-points, spin-polarised, light settings) on 4 vCPUs (AMD EPYC), summing to 97 s.", "r²SCAN relaxation (16 atoms, 242 k-points, 5 steps): 13 s on 16 vCPUs (AMD EPYC).", "r²SCAN single point with band energies (16 atoms, 242 k-points, bands at 104 k-points): 13 s on 16 vCPUs (AMD EPYC).", "Together these used 14 vCPU-minutes."]}}